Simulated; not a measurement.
{"formula": "Cr5Co6Ru", "space_group": "Cmmm", "property": "plasma frequency and Fermi velocity", "method": {"name": "r²SCAN", "program": "The DFT code and BoltzTraP2 26.3.1", "known_error": "In our tests on 28 metals, its plasma frequencies missed the measured ones by 13% in the median and were mostly too high, most of all in the magnets Fe and FeSn, at 1.7 and 2.6 times the measured."}, "notes": ["BoltzTraP2 interpolated the bands from 4450 irreducible k-points. The sums over the Fermi surface are at 300 K, without spin–orbit coupling. The plasma frequency is Drude's, unscreened. All electrons are taken to have one mean free path λ, which isn't calculated. Correlations that make electrons heavier are left out.", "These are the figures of the magnetic order that is given, and can change much with that order.", "The remaining notes are on the crystal's structure and ground state.", "r²SCAN puts the magnetic metals Cr, Fe and Co too low in energy beside many of their compounds, so one that has been made can seem unstable, most of all where that element is among its competing phases.", "r²SCAN can give a metal moments that are too large, or that the real one lacks, and can choose the wrong order."], "caution": "The crystal's structure or ground state is in some doubt; see the notes after the results.", "structure": {"cell": {"a": 4.048, "b": 12.141, "c": 5.721}, "sites": [["Cr", "2a", 0, 0, 0], ["Cr", "4i", 0, 0.3323, 0], ["Cr", "4j", 0, 0.3306, 0.5], ["Co", "4l", 0, 0.5, 0.2483], ["Co", "8n", 0, 0.1666, 0.2477], ["Ru", "2d", 0, 0, 0.5]], "relaxed_in": "r²SCAN", "starting_structure": "a calculated one from the Alexandria database"}, "values": {"plasma_frequency_eV": 4.15, "rms_fermi_velocity_1e5_m_per_s": 3.63, "resistivity_times_mean_free_path_1e-16_ohm_m2": 11.5, "lowest_plasma_frequency_eV": 3.95, "highest_plasma_frequency_eV": 4.41, "resistivity_times_mean_free_path_along_best_axis_1e-16_ohm_m2": 10.1, "resistivity_times_mean_free_path_along_worst_axis_1e-16_ohm_m2": 13.1, "spin_polarisation_of_current_percent": 59}, "ground_state": {"method": "r²SCAN", "program": "dft", "energy_above_hull_meV_per_atom": 181, "magnetic_order": "ferromagnetic"}, "notes_on_the_results": {"notes": ["The plasma frequency is 4.41 eV along c, 4.08 along a and 3.95 along b, with a root mean square of 4.15.", "The resistivity times λ is 10.1 × 10⁻¹⁶ Ω m² along c, 11.6 along a and 13.1 along b, with a harmonic mean of 11.5.", "The mean plasma frequency is 3.70 eV for the majority spin and 1.89 eV for the minority spin, which add in squares. In these sums the two spins have 0.49 and 0.09 states per eV and atom, with root-mean-square velocities of 3.52 and 4.21 × 10⁵ m/s. With one relaxation time, the current's spin polarisation is 59%, in favour of the majority spin.", "The remaining notes are on the crystal's structure and ground state.", "The crystal's relaxation moved far from the starting structure.", "The crystal's relaxation began in space group P2/m with 12 atoms in the primitive cell, and ended within 0.03 Å of the higher symmetry of space group Cmmm.", "The ground state leaves out spin–orbit coupling, which is strong on Ru, and can change or remove the moments, and with them the order and any gap."]}, "run_times": {"this_property": ["r²SCAN single point with band energies, 29 runs (12 atoms, 600 k-points, spin-polarised): from 23 s (bands at 221 k-points) to 1.7 min (bands at 320 k-points) on 16 vCPUs, summing to 23 min.", "BoltzTraP2, band interpolation and Boltzmann transport, 4 runs (12 atoms): from 6 s (22 bands, 102 irreducible k-points) to 19 s (21 bands, 1,672 irreducible k-points) on 4 vCPUs (AMD EPYC), summing to 42 s.", "BoltzTraP2, band interpolation and Boltzmann transport (12 atoms, 21 bands, 4,450 irreducible k-points): 71 s on 32 vCPUs (Intel Xeon).", "Together these used 6.8 vCPU-hours."]}}